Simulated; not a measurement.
{"formula": "MnN2S2", "space_group": "P-1", "property": "altermagnetism and spin splitting", "method": {"name": "r²SCAN+rVV10", "program": "dft", "known_error": "Its classing of a given order agreed with a second analysis for all 137 antiferromagnets in our tests, so it is as sure as the calculated order and structure."}, "notes": ["These values belong to the calculated collinear order, which may well not be the real one, and another order would have others.", "In the calculated order, spins are opposed in all of the Mn–Mn pairs at 3.30 Å and in none at 3.36 Å. The real crystal's pattern can be another.", "The remaining notes are on the crystal's structure and ground state.", "The crystal's structure is within 0.1 Å of space group C2/m.", "Without a U, the gap in r²SCAN+rVV10 of a compound with moments on an open d shell can be several times too narrow.", "r²SCAN+rVV10 can choose the wrong magnetic order, or give one to a crystal that really has none."], "caution": "The crystal's structure or ground state is in some doubt; see the notes after the results.", "structure": {"cell": {"a": 3.358, "b": 5.767, "c": 9.61, "alpha": 88.12, "beta": 85.89, "gamma": 89.88}, "sites": [["Mn", "2i", 0.25, 0.246, 0.0006], ["N", "2i", 0.1961, 0.2359, 0.4501], ["N", "2i", 0.3038, 0.2654, 0.5528], ["S", "2i", 0.2226, 0.5771, 0.135], ["S", "2i", 0.2782, 0.9231, 0.8601]], "relaxed_in": "r²SCAN+rVV10", "starting_structure": "a calculated one from the Alexandria database"}, "values": {"is_altermagnet": false, "largest_spin_moment_within_a_sphere_μB": 2.94}, "ground_state": {"method": "r²SCAN+rVV10", "program": "dft", "energy_above_hull_meV_per_atom": 17, "magnetic_order": "antiferromagnetic"}, "notes_on_the_results": {"notes": ["It isn't an altermagnet, since a translation takes one spin's atoms to the other's, which makes the two spins' bands the same at every k-point. None of the orders that were searched is one.", "The remaining notes are on the crystal's structure and ground state.", "The crystal's relaxation began in space group C2/m with 5 atoms in the primitive cell, and didn't keep that symmetry.", "A non-collinear magnetic order, of which none was calculated, is likely to be lower."]}}